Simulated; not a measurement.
{"formula": "BaRh2SnP", "space_group": "I4mm", "property": "plasma frequency and Fermi velocity", "method": {"name": "r²SCAN", "program": "The DFT code and BoltzTraP2 26.3.1", "known_error": "In our tests on 28 metals, its plasma frequencies missed the measured ones by 13% in the median and were mostly too high, most of all in the magnets Fe and FeSn, at 1.7 and 2.6 times the measured."}, "notes": ["BoltzTraP2 interpolated the bands from 180 irreducible k-points. The sums over the Fermi surface are at 300 K, without spin–orbit coupling. The plasma frequency is Drude's, unscreened. All electrons are taken to have one mean free path λ, which isn't calculated. Correlations that make electrons heavier are left out."], "structure": {"cell": {"a": 4.067, "c": 13.712}, "sites": [["Ba", "2a", 0, 0, 0], ["Rh", "4b", 0, 0.5, 0.2134], ["Sn", "2a", 0, 0, 0.3365], ["P", "2a", 0, 0, 0.6356]], "relaxed_in": "r²SCAN", "starting_structure": "a calculated one from the Open Quantum Materials Database"}, "values": {"plasma_frequency_eV": 3.39, "rms_fermi_velocity_1e5_m_per_s": 4.89, "resistivity_times_mean_free_path_1e-16_ohm_m2": 22.8, "lowest_plasma_frequency_eV": 2.52, "highest_plasma_frequency_eV": 3.75, "resistivity_times_mean_free_path_along_best_axis_1e-16_ohm_m2": 19.4, "resistivity_times_mean_free_path_along_worst_axis_1e-16_ohm_m2": 34.8}, "ground_state": {"method": "r²SCAN", "program": "dft", "energy_above_hull_meV_per_atom": 0, "magnetic_order": "none"}, "notes_on_the_results": {"notes": ["The plasma frequency is 3.75 eV in the ab plane and 2.52 along c, with a root mean square of 3.39. On their own k-mesh, these sums have 0.42 states per eV and atom at the Fermi level.", "The resistivity times λ is 19.4 × 10⁻¹⁶ Ω m² in the ab plane and 34.8 along c, with a harmonic mean of 22.8."]}, "run_times": {"this_property": ["r²SCAN single point with band energies, 3 runs (5 atoms, 400 k-points): from 20 s (bands at 87 k-points) to 42 s (bands at 320 k-points) on 4 vCPUs (AMD EPYC), summing to 86 s.", "BoltzTraP2, band interpolation and Boltzmann transport, 2 runs (5 atoms, 5 bands): 4 s (87 irreducible k-points) and 4 s (180 irreducible k-points) on 4 vCPUs (AMD EPYC).", "Together these used 6.3 vCPU-minutes."]}}